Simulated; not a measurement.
{"formula": "MgZrN2", "space_group": "I4_1/amd", "property": "point defect", "of": {"defect": "N vacancy"}, "method": {"name": "HSE06 supercell at one k-point, with the atoms held where r²SCAN left them after a search in PBEsol, and corrected for its size", "program": "VASP 6.6.1, with our DFT code for the band gap and the permittivities, and pydefect 0.10.1 for the correction", "known_error": "Seven anion vacancies' levels were 0.5 eV from measured ones on average."}, "notes": ["Charges from +3 to +1 were calculated, in a supercell of 80 atoms whose images lie 10.0 Å apart. There, at one mean-value k-point, away from Γ, VASP relaxed five defect structures with PBEsol, and then, with r²SCAN, the best at each charge that the defect held. A relaxation stops, often at its first step in the second functional, once it is predicted to gain under 4 meV more in the first or 8 meV in the second, and that gain is counted. One that runs out of steps may have up to 50 meV left. The size correction (after Kumagai and Oba) uses a static permittivity of 42 to 56 by axis.", "A shallow level's depth isn't the hybrid's own, since the model takes its mass and permittivity from the study in r²SCAN."], "caution": "Some of these results are doubtful; see the notes after them.", "values": {"host_band_gap_eV": 1.6, "stable_charges": [3, 2, 1, 0], "further_charges_may_be_stable": true, "transition_levels": [{"charges": "+3/+2", "above_valence_band_eV": 0.74, "below_conduction_band_eV": 0.86}, {"charges": "+2/+1", "above_valence_band_eV": 1.42, "below_conduction_band_eV": 0.18}, {"charges": "+1/0", "above_valence_band_eV": 1.6, "below_conduction_band_eV": 0.0, "kind": "shallow donor"}]}, "structure": {"origin_choice": 2, "cell": {"a": 4.457, "c": 9.209}, "sites": [["Mg", "4a", 0, 0.75, 0.125], ["Zr", "4b", 0, 0.25, 0.375], ["N", "8e", 0, 0.25, 0.1347]], "relaxed_in": "r²SCAN", "starting_structure": "a calculated one from the Materials Project"}, "ground_state": {"method": "r²SCAN", "program": "our DFT code", "energy_above_hull_meV_per_atom": 0, "magnetic_order": "none"}, "notes_on_the_results": {"notes": ["VASP then ran HSE06 on three of the defect's structures and on the perfect cell, with the atoms held. Those are the states that were stable in r²SCAN or might become so, and the hybrid hasn't tested any other charge. The valence-band top is the perfect cell's highest level, moved by r²SCAN's step from its k-point to the true top, and the gap of 1.6 eV is HSE06's by our DFT code.", "As the Fermi level rises through the gap, the defect's charge goes from +3 to +2, then +1, then 0. (+3/+2) lies 0.74 eV above the valence-band top and 0.86 eV below the conduction-band bottom. (+2/+1) lies 1.42 eV above the valence-band top and 0.18 eV below the conduction-band bottom. (+1/0) is shallow: no supercell had that charge, and a hydrogen-like model with a calculated band mass of 0.29 free-electron masses binds it by under 0.01 eV. No negative state was found to be stable in the gap.", "Counting from the valence-band top, the study from r²SCAN's energies, in the same gap, has (+3/+2) at 0.78 eV; (+2/+1) at 1.52 eV; (+1/0) shallow, under 0.01 eV from the conduction-band bottom by a hydrogen-like model.", "At a charge of +3, its 3 nearest Zr (at first 2.22 Å away) move about 0.2 Å outwards, and its 3 nearest Mg (at first 2.23 to 2.39 Å away) move about 0.2 Å outwards. At a charge of +2, with one unpaired electron and 36% of the atoms' spin on three Zr, its 3 nearest Zr (at first 2.22 Å away) move about 0.15 Å outwards, and its 3 nearest Mg (at first 2.23 to 2.39 Å away) move about 0.1 Å outwards. At a charge of +1, its 3 nearest Zr (at first 2.22 Å away) move about 0.1 Å outwards, and its 3 nearest Mg (at first 2.23 to 2.39 Å away) move about 0.05 Å outwards.", "No run was made at a charge of 0, so a deeper state there isn't ruled out. No run was made at a negative charge, since the search stops where PBEsol shows no level of the defect's own for more electrons, so such a state isn't ruled out. No search was made for a distortion that traps its electron on the host's atoms, and one so light is taken to stay free.", "The remaining notes are on the crystal's structure and ground state.", "At its size, the gap in r²SCAN is typically 20 to 40% too narrow, by our tests, and can be under half the real one."]}, "run_times": {"this_property": ["Our DFT code, r²SCAN single point (8 atoms, 5×5×5 k-mesh): 2 s on 4 vCPUs (AMD EPYC 9R45).", "Our DFT code, HSE06 single point (8 atoms, 147 k-points): 9.7 min on 16 vCPUs (Intel Xeon).", "Our DFT code, r²SCAN single point with band energies (8 atoms, 245 k-points, bands at 4 k-points): 4 s on 4 vCPUs (Intel Xeon 6975P-C).", "Our DFT code, r²SCAN DFPT Γ-point phonons, permittivity and Born charges with their ground state (8 atoms, 245 k-points, 980-point k-mesh for the density and further k-points of its own for the field's response): 32 s on 16 vCPUs (Intel Xeon).", "pydefect, finite-size charge corrections, 11 runs: 2 to 4 s each on 4 vCPUs, summing to 31 s.", "Its runs, timed or not, include those on the perfect crystal, and the semilocal search for the defect's structures."]}}